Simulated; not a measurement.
{"formula": "La2RhPdGe4", "space_group": "Amm2", "property": "optical response and colour of a metal", "method": {"name": "r²SCAN", "program": "dft", "known_error": "In our tests on 21 metals, its reflectance near 633 nm missed the measured one by 4 percentage points in the median, but by 19 to 28 in copper, TiN and AuAl₂, and in an earlier test by 38 in VN."}, "notes": ["The spectrum is that of independent particles, without local fields or spin–orbit coupling. The free electrons' damping isn't calculated, but taken as 0.1 eV. The transitions between bands are smeared by 0.1 eV, and their lifetimes, which would smooth peaks and dips, are left out.", "A reflectance is a flat surface's at normal incidence, and the colour is that of its mirror reflection in daylight. They and ε are means over polarisations. The film is free-standing and has that mean ε, and the sunlight is AM1.5G. The sphere is far smaller than the wavelength, and a value for a range is a mean over photon energy.", "r²SCAN misplaces the f levels of La, so the transitions from or to them are unreliable.", "The lowest plasmon is taken as the first energy at which ε₁ rises through zero with an ε₂ under 2, or under 5 if that zero is sharp. The strongest peak of energy loss can lie far higher. Over 8 eV ε₁ often grazes zero, so the plasmon can be many eV wide, and another zero could have counted. Its energy hasn't been tested against measurement."], "values": {"unscreened_plasma_energy_of_free_electrons_eV": 4.44, "least_unscreened_plasma_energy_over_polarisations_eV": 2.47, "polarisation_of_plasmon_and_onset": "along a", "lowest_plasmon_eV": 13.09, "interband_onset_eV": null, "reflectance_percent": {"450 nm": 43, "550 nm": 46, "633 nm": 46, "650 nm": 48}, "permittivity_at_633_nm": {"ε1": 0.86, "ε2": 13}, "interband_ε2": {"0.5 eV": 41, "0.75 eV": 32, "1 eV": 24, "1.25 eV": 17, "1.5 eV": 17, "2 eV": 13, "3 eV": 11, "5 eV": 9.2}, "colour_CIELAB": {"L*": 73, "a*": -1, "b*": 3, "C*": 3}, "sunlight_absorbed_by_an_opaque_piece_percent": 45, "daylight_through_a_10_nm_film_percent": 31, "width_of_hyperbolic_range_eV": 0.0, "absorption_of_a_small_sphere_in_water_um2_per_um3": {"400 to 700 nm": 18, "700 to 1350 nm": 7.2}, "mean_interband_ε2_from_800_to_2500_nm": 25}, "structure": {"cell": {"a": 4.388, "b": 4.398, "c": 17.321}, "sites": [["La", "2a", 0, 0, 0], ["La", "2b", 0.5, 0, 0.2164], ["Rh", "2a", 0, 0, 0.7902], ["Pd", "2b", 0.5, 0, 0.4296], ["Ge", "2a", 0, 0, 0.3578], ["Ge", "2a", 0, 0, 0.6501], ["Ge", "2b", 0.5, 0, 0.5721], ["Ge", "2b", 0.5, 0, 0.8566]], "relaxed_in": "r²SCAN", "starting_structure": "a calculated one from the Open Quantum Materials Database"}, "ground_state": {"method": "r²SCAN", "program": "dft", "energy_above_hull_meV_per_atom": 3, "magnetic_order": "none"}, "notes_on_the_results": {"notes": ["The free electrons' plasma energy is 4.44 eV (5.3 along a, 5.0 along b and 2.5 along c). The plasmon is given for light polarised along a, where the crystal conducts best. That polarisation's ε₁ first rises through zero at 2.19 eV, but with an ε₂ of 14 that is too damped to count as a plasmon. The lowest zero that is sharp, or has little loss, is the plasmon at 13.09 eV.", "For light polarised along a, the ε₂ of the transitions between bands is already over 1 at 0.3 eV, the lowest energy that is looked at, so no onset is given. A clear window, in which it stays under 1 just above the plasmon, is looked for only where the plasmon lies under 5 eV.", "At 633 nm, by axis, ε is −2.1 + 13i along a, 0.63 + 11i along b and 4.0 + 16i along c. Depending on the polarisation, it reflects 50% along a, 42% along b and 47% along c, a contrast of 8 points.", "The absorption of a small sphere of it in water has no strong, clear peak between 0.5 and 5 eV, but rises to 50 μm² per μm³ by 5 eV. The sphere's plasmon needs ε₁ near −3.5 and a small ε₂.", "From 0.88 eV to 2.19 eV, ε₁ is negative for one polarisation and positive for another, and that is the widest of several such stretches. But to count as hyperbolic it has to be larger in size than ε₂ in both, and no such range is 0.05 eV wide. Within that stretch it comes nearest at 1.48 eV, where ε is −8.6 + 19i along a, −1.6 + 13i along b and 8.3 + 20i along c."]}, "run_times": {"this_property": ["r²SCAN single point with independent-particle optics (8 atoms, 384 k-points, 82 empty bands, k·p interpolation between the k-points): 37 min on 4 vCPUs (AMD EPYC)."]}}